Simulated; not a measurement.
{"formula": "In2O3", "space_group": "Pbcn", "property": "point defect", "of": {"defect": "F on O's site", "site": ["O", "4c", 0, 0.9573, 0.25]}, "method": {"name": "HSE06 supercell at one k-point, with the atoms held where r²SCAN left them after a search in PBEsol, and corrected for its size", "program": "VASP 6.6.1, with our DFT code for the band gap and the permittivities, and pydefect 0.10.1 for the correction", "known_error": "Twenty donors' levels were 0.13 eV from measured ones on average, but the eight deeper than 0.1 eV were 0.3 off and the worst 1.2."}, "notes": ["Charges from +1 to −1 were calculated, in a supercell of 80 atoms whose images lie 11.0 Å apart. There, at one mean-value k-point, away from Γ, VASP relaxed eleven defect structures with PBEsol, and then, with r²SCAN, the best at each charge that the defect held. A relaxation stops, often at its first step in the second functional, once it is predicted to gain under 4 meV more in the first or 8 meV in the second, and that gain is counted. One that runs out of steps may have up to 50 meV left. The size correction (after Kumagai and Oba) uses a static permittivity of 12.1 to 15.0 by axis. Of two sites it is on the one that is lowest at a charge of +1, by 0.21 eV in PBEsol. Its other charges were started only there, and on another site its levels may differ.", "Only the nearest neighbours are listed, so longer bonds may be left out.", "The remaining notes are on the crystal's structure and ground state.", "The gap of an oxide of Zn, Cd, In or tetravalent Sn in r²SCAN is often half the real one."], "caution": "Some of these results are doubtful; see the notes after them.", "structure": {"cell": {"a": 7.974, "b": 5.516, "c": 5.611}, "sites": [["In", "8d", 0.1146, 0.2475, 0.0288], ["O", "4c", 0, 0.9573, 0.25], ["O", "8d", 0.1508, 0.3903, 0.3955]], "relaxed_in": "r²SCAN", "starting_structure": "a calculated one from the Materials Project"}, "values": {"host_band_gap_eV": 2.48, "stable_charges": [1, 0], "transition_levels": [{"charges": "+1/0", "above_valence_band_eV": 2.46, "below_conduction_band_eV": 0.01, "kind": "shallow donor"}]}, "ground_state": {"method": "r²SCAN", "program": "our DFT code", "energy_above_hull_meV_per_atom": 39, "magnetic_order": "none"}, "notes_on_the_results": {"notes": ["VASP then ran HSE06 on two of the defect's structures and on the perfect cell, with the atoms held. Those are the states that were stable in r²SCAN or might become so, and the hybrid hasn't tested any other charge. The valence-band top is the perfect cell's highest level, moved by r²SCAN's step from its k-point to the true top, and the gap of 2.5 eV is HSE06's by our DFT code.", "As the Fermi level rises through the gap, the defect's charge goes from +1 to 0. (+1/0) is shallow: no deeper state of its electron was found, and a hydrogen-like model with a calculated band mass of 0.18 free-electron masses binds it by roughly 0.014 eV. No negative state was found to be stable in the gap.", "Counting from the valence-band top, the study from r²SCAN's energies, in the same gap, has (+1/0) shallow, about 0.014 eV from the conduction-band bottom by a hydrogen-like model.", "At a charge of +1, it has 4 In at 2.24 to 2.37 Å, where O had 4 In at 2.14 to 2.22 Å.", "In HSE06 some of the charge is in a band at a charge of 0, so that state is left out.", "At a charge of −1 the extra electrons spread widely from each of the search's usual starting structures that settled in PBEsol, whose conduction band lies too low. So four distorted starting structures were relaxed again at a k-point where that band lies 1.05 eV higher. None gave a settled structure with those electrons localised in the gap. A DX centre isn't ruled out.", "These further numbers aren't settled. A state at a charge of 0 isn't counted, since some of the charge is in a band. If it is counted, then by HSE06's own states, at +1 and 0, (+1/0) lies 0.74 eV inside the conduction band. The energy of so spread an electron depends on the cell. At its one k-point, the perfect crystal's lowest empty level lies 1.04 eV above the conduction-band bottom, and the electron gains up to 0.13 eV by exchange with itself.", "A shallow level's depth isn't the hybrid's own, since the model takes its mass and permittivity from the study in r²SCAN. HSE06 often makes so wide a gap too narrow, by a few tenths of an eV or, in the widest, by over 2 eV, so levels may lie further from one edge or both than is given, and one just inside the true gap may be missed.", "The remaining notes are on the crystal's structure and ground state.", "The crystal lies 39 meV per atom above another structure of this formula, a measured one (COD 2310009) in space group Ia-3."]}, "run_times": {"this_property": ["Our DFT code, r²SCAN single point (20 atoms, 36 k-points): 10 s on 4 vCPUs (AMD EPYC).", "Our DFT code, HSE06 single point with band energies (20 atoms, 32 k-points, bands at 2 k-points): 2.6 min on 16 vCPUs (Intel Xeon).", "Our DFT code, r²SCAN single point with band energies (20 atoms, 90 k-points, bands at 4 k-points): 10 s on 4 vCPUs (AMD EPYC).", "Our DFT code, r²SCAN DFPT Γ-point phonons, permittivity and Born charges with their ground state (20 atoms, 72 k-points, further k-points of its own for the field's response): 2.3 min on 16 vCPUs (AMD EPYC).", "pydefect, finite-size charge corrections, 11 runs: 1 to 4 s each on 4 vCPUs, summing to 23 s.", "Its runs, timed or not, include those on the perfect crystal, and the semilocal search for the defect's structures."]}}